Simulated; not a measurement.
{"material": "amorphous SiO₂/largely crystalline HfO₂ with an oxide layer of 50% Ra and 50% Yb", "family": "dipole layers between amorphous silica and largely crystalline hafnia", "design": {"dopant": "Yb", "codopant": "Ra", "share": 50}, "added_cations_1e14_per_cm2": {"Ra": 3.63, "Yb": 3.63}, "method": "Learned potentials made this structure. NEP89 quenched the two films, and PET-MAD relaxed them, and then, with every mass set to 25 u, melted the middle of the stack at 5000 K, held it at 3200 K for 4.5 ps, cooled it to 1400 K in 9 ps and then to 100 K, and relaxed it. r²SCAN in VASP at 420 eV (PAW, Γ point, dipole correction) then relaxed it for up to 12 steps, towards 0.12 eV/Å. Atoms tagged 0 stayed where the potentials put them, and those tagged 2 moved as one body. A threshold shift is the vacuum step of a blank, which is the same stack with a layer of HfO₂, less this stack's. The learned potential is poor for open 4f shells, so it melted Lu in place of Yb, and only the DFT relaxation tells the two apart. There Yb is trivalent, with its 4f electrons held in the core, so their levels are left out of the gap. Our DFT code has no PAW file of Eu, Gd or Yb with 4f in the core, so VASP calculated these cells. The undoped ones are our DFT code's.", "check_against_measurements": "This method missed its check: for six elements, differences between mean shifts were 0.32 V off, where 0.25 was allowed and predicting no change gives 0.44. That supports a large change's direction, and not its size. The other quantities are unchecked. No measured shift was compared for Ra. No measured shift was compared for Yb.", "limits": "There is no silicon channel, gate metal or fixed charge, and the layer was put at the interface by hand. The potentials have no explicit long-range electrostatics. PET-MAD's energies favour large dipoles more than r²SCAN's do, so it probably exaggerates differences between layers. The slab's free faces can set its gap. The melt's height is fixed by an assumed volume for each oxide, which the added thickness mostly repeats.", "note": "This is one small glass. Its step scatters from glass to glass by 0.6 to 1.2 V, depending on the layer, so only the mean of many is a prediction. A state's shares are of its weight inside VASP's PAW spheres, and another division would give other shares.", "zero_of_the_shifts": "The blank only adds HfO₂ to HfO₂, which should shift nothing, yet its vacuum step lies 0.26 ± 0.05 V from that of the stack with no layer, for an unknown cause. So the zero of these shifts is unsure by about that much, and those from the blank were mostly more negative than the measured ones.", "threshold_shift_of_all_cells_V": {"mean": -0.791, "standard_error": 0.085, "cells": 128, "mean_from_the_stack_with_no_layer": -0.526}, "r2SCAN": {"vacuum_step_hafnia_less_silica_eV": -0.952, "slab_gap_eV": 3.747, "highest_filled_state_shares": {"O": 0.84, "Si": 0.0, "Hf": 0.01, "Ra": 0.04, "Yb": 0.1}, "lowest_empty_state_shares": {"O": 0.28, "Si": 0.04, "Hf": 0.24, "Ra": 0.15, "Yb": 0.28}, "threshold_shift_V": 0.036, "largest_force_left_eV_per_angstrom": 0.133, "dopants": {"Ra": {"effective_coordination_number": 5.38, "oxygen_bond_angstrom": 2.723, "share_of_its_oxygens_on_Si": 0.24, "share_of_its_oxygens_on_Hf": 0.76}, "Yb": {"effective_coordination_number": 4.52, "oxygen_bond_angstrom": 2.15, "share_of_its_oxygens_on_Si": 0.62, "share_of_its_oxygens_on_Hf": 0.31}}, "Si_O_Si_bridges": 42, "oxygens_on_one_Si": 12, "O_O_bonds": 0}, "structure_from_the_learned_potentials": {"cell_angstrom": [10.5, 10.5, 30.0], "elements": "O O O O O O O O O O Si O O Si O Si O Si Si Si O O Si O Si Si O O O O O O O O O Si Si Si Si O O O O Si Si Si Si O O O O O O Si O Si Si Si O Si Si O O O Si O O O O O O O O O Hf O O Hf O O O O Hf Hf O Hf Hf O O O O O O O Hf Hf Hf O O O Hf O O O O Hf O O O O O Hf Hf O O O O Hf O O O Hf Hf O O Hf Hf O O O Hf O Hf O O Hf Hf O Hf O Hf O O O Ra O O Ra Yb Yb Yb O O O O O Ra Yb Ra O O O", "tags": "111111010110011001101100110001111110100000001100101011010100010101000000212212122222111121121111122112211112221212222211212122112222211111212211111111111111111111", "positions_angstrom": [[4.58, 1.854, 15.536], [3.538, 5.097, 15.959], [9.382, 9.743, 10.943], [1.127, 0.476, 10.229], [0.532, 2.68, 11.56], [10.278, 5.559, 11.064], [4.453, 9.65, 6.914], [2.034, 0.019, 15.309], [8.537, 1.467, 6.466], [8.36, 7.243, 10.841], [5.411, 2.128, 14.188], [7.376, 3.233, 5.153], [0.946, 4.693, 7.155], [3.468, 1.482, 12.395], [5.623, 10.337, 10.54], [6.876, 3.673, 9.076], [5.668, 2.308, 6.678], [5.721, 9.878, 12.073], [1.505, 2.041, 10.417], [7.638, 4.477, 6.194], [7.665, 4.684, 10.149], [6.934, 2.12, 9.657], [7.037, 1.801, 5.938], [3.736, 7.984, 8.973], [0.474, 3.442, 13.037], [10.291, 10.235, 9.695], [4.227, 7.091, 6.567], [0.634, 2.072, 6.746], [2.06, 8.692, 7.048], [0.487, 9.572, 19.007], [10.339, 8.309, 15.838], [3.355, 5.616, 9.916], [10.222, 10.463, 14.223], [0.807, 2.286, 14.202], [6.731, 1.127, 17.399], [10.15, 5.696, 7.178], [9.519, 9.016, 14.621], [1.544, 3.213, 7.484], [5.978, 0.838, 9.325], [6.539, 0.26, 5.561], [0.088, 8.867, 8.88], [5.784, 6.479, 8.543], [7.687, 3.846, 7.692], [4.573, 2.698, 7.804], [4.828, 7.136, 12.516], [4.521, 6.676, 9.588], [0.469, 8.68, 7.298], [9.09, 5.178, 6.053], [5.297, 7.055, 10.968], [5.279, 3.87, 8.718], [4.805, 8.764, 12.8], [10.352, 9.984, 6.522], [3.06, 2.035, 10.95], [1.219, 0.711, 14.135], [9.738, 0.863, 8.653], [8.573, 8.578, 11.752], [5.798, 6.813, 6.936], [8.948, 5.788, 10.198], [4.536, 1.378, 8.76], [9.944, 0.983, 7.052], [3.575, 8.362, 7.384], [9.299, 8.22, 13.208], [6.461, 5.6, 6.107], [2.232, 0.549, 12.862], [6.073, 9.755, 6.777], [4.957, 0.745, 12.726], [9.519, 5.755, 8.672], [6.605, 8.215, 6.625], [3.15, 3.108, 7.143], [6.627, 10.364, 8.193], [1.504, 2.949, 9.072], [10.481, 7.232, 6.781], [4.646, 1.326, 23.03], [9.912, 7.804, 20.98], [1.144, 8.047, 24.419], [1.142, 9.301, 22.836], [8.307, 7.52, 18.761], [6.393, 5.462, 23.319], [6.769, 1.197, 14.37], [1.146, 6.575, 23.032], [6.392, 4.088, 24.789], [8.14, 9.303, 22.837], [9.894, 5.464, 23.319], [4.646, 2.795, 24.421], [0.952, 2.094, 19.583], [3.016, 1.223, 19.519], [7.876, 7.737, 16.855], [9.9, 10.44, 21.189], [8.143, 6.578, 23.029], [8.139, 3.173, 15.794], [2.984, 2.751, 20.909], [1.147, 4.05, 22.839], [6.049, 7.338, 17.446], [8.068, 10.207, 19.247], [1.348, 4.016, 20.647], [1.051, 8.851, 20.798], [9.846, 0.871, 19.363], [2.896, 1.648, 24.847], [2.894, 4.089, 24.798], [9.776, 0.99, 17.201], [8.028, 3.92, 20.711], [9.889, 1.649, 24.847], [2.896, 6.899, 24.847], [4.778, 10.302, 19.221], [5.951, 3.683, 14.153], [4.568, 9.081, 20.78], [9.576, 4.106, 13.447], [6.393, 9.339, 24.795], [8.144, 1.331, 23.021], [4.644, 6.578, 23.028], [6.388, 10.434, 21.222], [9.892, 0.213, 23.32], [4.605, 3.946, 20.706], [6.393, 6.897, 24.846], [9.894, 6.899, 24.845], [4.65, 9.302, 22.834], [4.641, 4.05, 22.838], [2.894, 0.213, 23.319], [2.855, 10.46, 21.127], [6.319, 2.715, 20.881], [1.143, 1.326, 23.036], [8.025, 1.222, 15.968], [4.646, 8.047, 24.419], [6.301, 7.942, 20.564], [2.894, 9.34, 24.788], [8.144, 2.797, 24.415], [6.466, 1.136, 19.56], [6.457, 5.283, 21.164], [8.144, 4.055, 22.833], [6.398, 1.646, 24.844], [8.143, 8.047, 24.42], [9.892, 4.091, 24.791], [6.396, 0.21, 23.319], [8.425, 2.272, 19.562], [1.393, 4.885, 18.887], [6.531, 6.38, 19.295], [8.23, 8.866, 20.707], [5.694, 6.22, 13.521], [1.144, 2.799, 24.424], [8.124, 9.397, 15.481], [2.895, 5.461, 23.324], [9.889, 9.34, 24.792], [9.903, 4.622, 21.055], [2.89, 8.034, 20.326], [10.0, 4.356, 17.219], [7.228, 9.35, 12.27], [2.931, 5.224, 21.227], [5.581, 3.803, 17.0], [0.782, 10.044, 16.935], [3.835, 4.851, 13.99], [1.84, 5.764, 11.324], [4.66, 2.372, 19.059], [4.808, 5.305, 19.126], [3.285, 6.616, 12.695], [3.943, 2.72, 13.305], [8.207, 6.105, 15.861], [4.512, 10.073, 16.333], [7.766, 4.781, 14.225], [2.888, 6.615, 17.924], [7.743, 4.834, 18.906], [1.768, 4.446, 12.995], [2.528, 0.29, 17.851]]}, "structure_after_r2SCAN": {"cell_angstrom": [10.5, 10.5, 30.0], "elements": "O O O O O O O O O O Si O O Si O Si O Si Si Si O O Si O Si Si O O O O O O O O O Si Si Si Si O O O O Si Si Si Si O O O O O O Si O Si Si Si O Si Si O O O Si O O O O O O O O O Hf O O Hf O O O O Hf Hf O Hf Hf O O O O O O O Hf Hf Hf O O O Hf O O O O Hf O O O O O Hf Hf O O O O Hf O O O Hf Hf O O Hf Hf O O O Hf O Hf O O Hf Hf O Hf O Hf O O O Ra O O Ra Yb Yb Yb O O O O O Ra Yb Ra O O O", "tags": "111111010110011001101100110001111110100000001100101011010100010101000000212212122222111121121111122112211112221212222211212122112222211111212211111111111111111111", "positions_angstrom": [[4.498, 1.899, 15.718], [3.644, 5.17, 15.9], [9.415, 9.736, 10.958], [1.152, 0.474, 10.204], [0.542, 2.676, 11.542], [10.283, 5.54, 11.06], [4.453, 9.65, 6.914], [2.076, -0.088, 15.261], [8.537, 1.467, 6.466], [8.382, 7.246, 10.823], [5.338, 2.123, 14.384], [7.376, 3.233, 5.153], [0.946, 4.693, 7.155], [3.487, 1.394, 12.395], [5.665, 10.264, 10.481], [6.876, 3.673, 9.076], [5.668, 2.308, 6.678], [5.709, 9.806, 12.022], [1.53, 2.037, 10.421], [7.638, 4.477, 6.194], [7.67, 4.681, 10.142], [6.933, 2.121, 9.65], [7.037, 1.801, 5.938], [3.736, 7.984, 8.973], [0.507, 3.368, 13.055], [10.302, 10.237, 9.701], [4.227, 7.091, 6.567], [0.634, 2.072, 6.746], [2.06, 8.692, 7.048], [0.596, 9.518, 19.008], [10.302, 8.268, 15.869], [3.35, 5.605, 9.874], [10.222, 10.407, 14.221], [0.848, 2.194, 14.179], [6.809, 1.089, 17.475], [10.15, 5.696, 7.178], [9.504, 8.976, 14.638], [1.544, 3.213, 7.484], [5.978, 0.838, 9.325], [6.539, 0.26, 5.561], [0.088, 8.867, 8.88], [5.784, 6.479, 8.543], [7.687, 3.846, 7.692], [4.573, 2.698, 7.804], [4.864, 7.057, 12.492], [4.517, 6.668, 9.578], [0.469, 8.68, 7.298], [9.09, 5.178, 6.053], [5.325, 7.006, 10.94], [5.279, 3.87, 8.718], [4.835, 8.671, 12.774], [10.352, 9.984, 6.522], [3.072, 2.056, 10.982], [1.242, 0.616, 14.108], [9.738, 0.863, 8.653], [8.583, 8.571, 11.754], [5.798, 6.813, 6.936], [8.95, 5.786, 10.203], [4.536, 1.378, 8.76], [9.944, 0.983, 7.052], [3.575, 8.362, 7.384], [9.288, 8.194, 13.212], [6.461, 5.6, 6.107], [2.206, 0.476, 12.794], [6.073, 9.755, 6.777], [4.912, 0.614, 12.623], [9.519, 5.755, 8.672], [6.605, 8.215, 6.625], [3.15, 3.108, 7.143], [6.627, 10.364, 8.193], [1.504, 2.949, 9.072], [10.481, 7.232, 6.781], [4.754, 1.209, 23.026], [10.041, 7.741, 20.968], [1.251, 7.93, 24.416], [1.249, 9.184, 22.833], [8.387, 7.476, 18.821], [6.5, 5.346, 23.316], [6.604, 1.066, 14.505], [1.254, 6.458, 23.028], [6.5, 3.971, 24.786], [8.248, 9.186, 22.833], [10.001, 5.347, 23.316], [4.753, 2.678, 24.418], [1.0, 2.018, 19.655], [3.13, 1.161, 19.534], [8.026, 7.624, 16.892], [10.018, 10.347, 21.199], [8.251, 6.461, 23.026], [8.184, 3.014, 15.738], [3.075, 2.669, 20.916], [1.254, 3.933, 22.836], [6.182, 7.254, 17.469], [8.158, 10.152, 19.299], [1.436, 3.916, 20.653], [1.164, 8.791, 20.794], [9.934, 0.786, 19.386], [3.003, 1.531, 24.844], [3.001, 3.972, 24.794], [9.8, 0.9, 17.218], [8.128, 3.856, 20.722], [9.996, 1.532, 24.843], [3.003, 6.782, 24.844], [4.857, 10.275, 19.248], [5.943, 3.64, 14.239], [4.667, 9.027, 20.787], [9.612, 4.033, 13.444], [6.5, 9.222, 24.791], [8.252, 1.214, 23.018], [4.751, 6.461, 23.024], [6.464, 10.37, 21.239], [9.999, 0.096, 23.317], [4.694, 3.867, 20.711], [6.5, 6.78, 24.843], [10.001, 6.782, 24.842], [4.757, 9.185, 22.831], [4.748, 3.934, 22.835], [3.001, 0.096, 23.316], [2.96, 10.382, 21.148], [6.439, 2.658, 20.912], [1.25, 1.209, 23.033], [8.021, 1.099, 15.999], [4.753, 7.93, 24.416], [6.387, 7.888, 20.584], [3.001, 9.223, 24.785], [8.251, 2.68, 24.412], [6.556, 1.093, 19.598], [6.572, 5.217, 21.192], [8.251, 3.938, 22.83], [6.506, 1.529, 24.841], [8.25, 7.931, 24.417], [10.0, 3.974, 24.787], [6.503, 0.094, 23.315], [8.554, 2.213, 19.603], [1.488, 4.729, 18.899], [6.611, 6.318, 19.333], [8.339, 8.771, 20.703], [5.738, 6.145, 13.483], [1.251, 2.682, 24.42], [8.102, 9.332, 15.501], [3.002, 5.344, 23.321], [9.996, 9.223, 24.788], [10.0, 4.554, 21.095], [3.005, 7.987, 20.314], [10.03, 4.033, 17.377], [7.236, 9.338, 12.25], [3.027, 5.114, 21.247], [5.666, 3.822, 17.069], [0.871, 10.003, 16.943], [3.901, 4.784, 13.977], [1.851, 5.66, 11.328], [4.774, 2.336, 19.129], [4.898, 5.261, 19.188], [3.324, 6.519, 12.642], [3.959, 2.586, 13.384], [8.296, 5.966, 15.942], [4.63, 9.999, 16.395], [7.834, 4.647, 14.317], [2.916, 6.526, 17.934], [7.82, 4.774, 18.941], [1.797, 4.375, 13.021], [2.566, 0.37, 17.844]]}, "run_times": ["melt and quench of 2 cells with the learned potential PET-MAD, 64 runs (162 atoms): 2,057 to 6,083 s each on 4 vCPUs (AMD EPYC, Intel Xeon).", "r²SCAN relaxation in VASP, 128 runs (162 atoms): 1,213 to 7,098 s each on 16 vCPUs (AMD EPYC, Intel Xeon).", "HSE06 single point in VASP, 4 runs (162 atoms): 1,849 to 2,240 s each on 16 vCPUs (AMD EPYC, Intel Xeon)."]}